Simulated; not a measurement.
{"formula": "Sc4MgPdAl2", "space_group": "R-3m", "property": "plasma frequency and Fermi velocity", "method": {"name": "r²SCAN", "program": "The DFT code and BoltzTraP2 26.3.1", "known_error": "In our tests on 28 metals, its plasma frequencies missed the measured ones by 13% in the median and were mostly too high, most of all in the magnets Fe and FeSn, at 1.7 and 2.6 times the measured."}, "notes": ["BoltzTraP2 interpolated the bands from 396 irreducible k-points. The sums over the Fermi surface are at 300 K, without spin–orbit coupling. The plasma frequency is Drude's, unscreened. All electrons are taken to have one mean free path λ, which isn't calculated. Correlations that make electrons heavier are left out."], "values": {"plasma_frequency_eV": 2.6, "rms_fermi_velocity_1e5_m_per_s": 3.48, "resistivity_times_mean_free_path_1e-16_ohm_m2": 26.5, "lowest_plasma_frequency_eV": 2.54, "highest_plasma_frequency_eV": 2.7, "resistivity_times_mean_free_path_along_best_axis_1e-16_ohm_m2": 25.0, "resistivity_times_mean_free_path_along_worst_axis_1e-16_ohm_m2": 27.3}, "structure": {"cell": {"a": 4.829, "c": 23.583}, "sites": [["Sc", "6c", 0, 0, 0.1302], ["Sc", "6c", 0, 0, 0.3824], ["Mg", "3a", 0, 0, 0], ["Pd", "3b", 0, 0, 0.5], ["Al", "6c", 0, 0, 0.2558]], "relaxed_in": "r²SCAN", "starting_structure": "a calculated one from the Alexandria database"}, "ground_state": {"method": "r²SCAN", "program": "dft", "energy_above_hull_meV_per_atom": 20, "magnetic_order": "none"}, "notes_on_the_results": {"notes": ["The plasma frequency is 2.54 eV in the ab plane and 2.70 along c, with a root mean square of 2.60. On their own k-mesh, these sums have 0.42 states per eV and atom at the Fermi level.", "The resistivity times λ is 27.3 × 10⁻¹⁶ Ω m² in the ab plane and 25.0 along c, with a harmonic mean of 26.5."]}, "run_times": {"this_property": ["r²SCAN single point with band energies, 2 runs (8 atoms, 256 k-points): 8 s (bands at 58 k-points) and 12 s (bands at 144 k-points) on 4 vCPUs (AMD EPYC).", "r²SCAN single point with band energies, 3 runs (8 atoms, 256 k-points): from 8 s to 9 s (both of those: bands at 320 k-points) on 16 vCPUs (AMD EPYC), summing to 26 s.", "BoltzTraP2, band interpolation and Boltzmann transport, 3 runs (8 atoms, 6 bands): from 3 s (144 irreducible k-points) to 5 s (396 irreducible k-points) on 4 vCPUs (AMD EPYC), summing to 12 s.", "Together these used 9.1 vCPU-minutes."]}}